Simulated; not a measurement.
{"formula": "AgUCl6", "space_group": "C2/m", "property": "Bader charges", "method": {"name": "r²SCAN+rVV10, with Bader's analysis of the density", "program": "our DFT code", "known_error": "In our tests on over 100 crystals, our DFT code's and VASP's mean charges of an element differed by 0.01 e in the median, and by about 0.3 e at most, in perchlorates, where our DFT code's match a calculation with all the electrons."}, "notes": ["A Bader charge is not an oxidation state: in a salt it's usually smaller, and in an alloy it also counts how the atoms share the space.", "Our own script averages the atoms' charges, and gives any maximum of the density on a bond between two like atoms of a non-metal or metalloid to those atoms.", "The values leave out spin–orbit coupling.", "The remaining notes are on the crystal's structure and ground state.", "A partly filled 5f shell has several states in r²SCAN, and a calculation can end in one that is up to 0.1 eV per atom above the lowest, with another gap and another ranking of the magnetic orders. In our tests against measurement, r²SCAN bound uranium's fluorides and chlorides too strongly, by 0.06 to 0.24 eV per atom, and most at its highest valences.", "The ground state's moments on uranium are the spins alone, without the orbital moments that spin–orbit coupling brings. The real moments on uranium, and their order, may be quite different, or they may vanish.", "r²SCAN puts the filled 5f levels of uranium too high and the empty ones too low, so the real gap may be much wider than r²SCAN's, as it was by 1.5 to 2 eV in our tests of three dioxides.", "With spin–orbit coupling a gap in r²SCAN+rVV10 is usually too narrow, so it needn't be nearer the real one than the gap without.", "r²SCAN+rVV10 can choose the wrong magnetic order, or give one to a crystal that really has none."], "caution": "The crystal's structure or ground state is in some doubt; see the notes after the results.", "structure": {"cell": {"a": 6.505, "b": 11.003, "c": 6.414, "beta": 110.06}, "sites": [["Ag", "2a", 0, 0, 0], ["U", "2d", 0, 0.5, 0.5], ["Cl", "4i", 0.257, 0, 0.7317], ["Cl", "8j", 0.2328, 0.3332, 0.7449]], "relaxed_in": "r²SCAN+rVV10", "starting_structure": "a calculated one from the Open Quantum Materials Database"}, "values": {"mean_charges_e": {"Ag": 0.67, "U": 2.49, "Cl": -0.53}, "mean_basin_volumes_Å3": {"Ag": 18.6, "U": 17.2, "Cl": 29.8}}, "ground_state": {"method": "r²SCAN+rVV10", "program": "our DFT code", "energy_above_hull_meV_per_atom": 11, "magnetic_order": "antiferromagnetic", "kind_of_order_is_decided_in_this_method": false}, "notes_on_the_results": {"notes": ["The remaining notes are on the crystal's structure and ground state.", "The crystal lies 11 meV per atom above another structure of this formula, one from our own calculations in space group R-3.", "The magnetic order is undecided, since the lowest states are too close to rank with confidence.", "The gap depends on the order: in r²SCAN+rVV10 and on the same k-points, another state, with a net moment of 1.0 μB per formula unit, has a gap that is 0.10 eV narrower."]}, "run_times": {"this_property": ["Our DFT code, r²SCAN+rVV10 single point with Bader charges (16 atoms, 96 k-points, spin-polarised): 40 s on 16 vCPUs (Intel Xeon)."]}}